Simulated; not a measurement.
{"formula": "Zr4CoP", "space_group": "P4/mcc", "property": "Raman spectrum", "method": {"name": "harmonic modes at Γ, from force constants by displacements in r²SCAN", "program": "The DFT code, with our own scripts for the modes and their symmetries", "known_error": "In our tests on 8 metals, half of 23 measured Raman lines were met within 2.1%, but three were 13 to 15% off."}, "notes": ["Only a few kinds of bond are examined in naming a mode's motion, so it may also stretch others.", "The lines' areas aren't calculated.", "Scattering by magnons is left out.", "The k-points can move a metal's low modes far: in our tests a denser mesh raised one by half in one metal, and made a large imaginary one real in another.", "The remaining notes are on the crystal's structure and ground state.", "r²SCAN puts the magnetic metals Cr, Fe and Co too low in energy beside many of their compounds, so one that has been made can seem unstable, most of all where that element is among its competing phases."], "caution": "Some of these results are doubtful; see the notes after them.", "structure": {"cell": {"a": 6.387, "c": 5.46}, "sites": [["Zr", "8m", 0.1592, 0.3307, 0], ["Co", "2a", 0, 0, 0.25], ["P", "2c", 0.5, 0.5, 0.25]], "relaxed_in": "r²SCAN", "starting_structure": "a calculated one from the Materials Project"}, "values": {"lines_allowed_by_symmetry": 10, "strongest_line_cm-1": null, "strongest_line_percent_of_area": null, "strongest_line_efficiency_1e-9_per_cm_per_sr": null, "total_efficiency_1e-9_per_cm_per_sr": null, "lines": [{"frequency_cm-1": 107, "symmetry": "Eg", "kinetic_energy_and_motion": "Zr 97%"}, {"frequency_cm-1": 115, "symmetry": "B2g", "kinetic_energy_and_motion": "Zr 100%"}, {"frequency_cm-1": 143, "symmetry": "B1g", "kinetic_energy_and_motion": "Zr 100%"}, {"frequency_cm-1": 156, "symmetry": "Eg", "kinetic_energy_and_motion": "Zr 74%, Co 20%"}, {"frequency_cm-1": 176, "symmetry": "A1g", "kinetic_energy_and_motion": "Zr 100%"}, {"frequency_cm-1": 177, "symmetry": "Eg", "kinetic_energy_and_motion": "Co 78%, Zr 21%"}, {"frequency_cm-1": 185, "symmetry": "A1g", "kinetic_energy_and_motion": "Zr 100%"}, {"frequency_cm-1": 185, "symmetry": "B1g", "kinetic_energy_and_motion": "Zr 100%"}, {"frequency_cm-1": 189, "symmetry": "B2g", "kinetic_energy_and_motion": "Zr 100%"}, {"frequency_cm-1": 301, "symmetry": "Eg", "kinetic_energy_and_motion": "P 92%; stretches Zr–P"}], "optical_modes_by_where_symmetry_allows_them": {"Raman": "2A1g + 2B1g + 2B2g + 4Eg", "infrared": "2A2u + 5Eu", "neither Raman nor infrared": "A1u + 4A2g + B1u + B2u"}}, "ground_state": {"method": "r²SCAN", "program": "dft", "energy_above_hull_meV_per_atom": 117, "magnetic_order": "ferrimagnetic", "kind_of_order_is_decided_in_this_method": false}, "notes_on_the_results": {"notes": ["In r²SCAN the crystal has no gap, so any laser would be in resonance.", "Its harmonic spectrum, by frozen waves, isn't settled, since shifts of the atoms by about 0.003 Å changed the energy or the moments by more than harmonic forces allow. So its stability isn't known, and the same may have spoilt the numbers here.", "The remaining notes are on the crystal's structure and ground state.", "The magnetic order is undecided, since the lowest states are too close to rank with confidence. DFT often gives a metal weak moments that the real one lacks, so this one's may not be real."]}, "run_times": {"this_property": ["r²SCAN finite-difference Γ-point phonons with their ground state (12 atoms, 384 k-points, spin-polarised): 6.5 min on 16 vCPUs (AMD EPYC)."]}}